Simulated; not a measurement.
{"formula": "Tl3Hg2USe6", "space_group": "C2/m", "property": "electric field gradients and quadrupole couplings", "method": {"name": "r²SCAN+rVV10", "program": "dft", "known_error": "These runs use the DFT code's usual PAW data, as the ground state did."}, "notes": ["The gradients are for atoms at rest. Vzz is the tensor's principal value of largest size. A coupling is the size of eQVzz/h, for the isotope's tabulated quadrupole moment Q (Stone, IAEA, INDC(NDS)-0833, 2021). A site's number counts its element's sites in the structure's order.", "Spin–orbit coupling is left out, which can move the gradients at and beside Tl, Hg and U. In our tests it moved some heavy elements' by next to nothing, and Bi's in Bi₂Se₃ by over half.", "We haven't compared a gradient at Tl1, Tl2 and Hg with measurement, so the known error doesn't cover it.", "The gradients are those of the magnetic state, whose order, uneven filling of the orbitals or slight distortion can give a site a gradient or an asymmetry that the structure's symmetry forbids. Where it makes a site's atoms differ, the largest is given. An NQR line leaves out the hyperfine field of that order, which would split it.", "The remaining notes are on the crystal's structure and ground state.", "A partly filled 5f shell has several states in r²SCAN, and a calculation can end in one that is up to 0.1 eV per atom above the lowest, with another gap and another ranking of the magnetic orders.", "The ground state's moments on uranium are the spins alone, without the orbital moments that spin–orbit coupling brings. The real moments on uranium, and their order, may be quite different, or they may vanish.", "r²SCAN puts the filled 5f levels of uranium too high and the empty ones too low, so the real gap may be much wider than r²SCAN's.", "r²SCAN+rVV10 can choose the wrong magnetic order, or give one to a crystal that really has none."], "values": {"sites": {"Tl1": {"Vzz_1e21_V_per_m2": -7.19, "asymmetry": 0.64}, "Tl2": {"Vzz_1e21_V_per_m2": 13.6, "asymmetry": 0.38}, "Hg": {"Vzz_1e21_V_per_m2": -45.0, "asymmetry": 0.0, "Vzz_axis": "towards a neighbouring Se", "isotope": "201Hg", "quadrupole_coupling_size_MHz": 422, "highest_NQR_line_MHz": 211}, "U": {"Vzz_1e21_V_per_m2": null}, "Se1": {"Vzz_1e21_V_per_m2": -4.76, "asymmetry": 0.06}, "Se2": {"Vzz_1e21_V_per_m2": 25.8, "asymmetry": 0.11}}}, "structure": {"cell": {"a": 6.835, "b": 13.11, "c": 7.86, "beta": 102.99}, "sites": [["Tl", "2a", 0, 0, 0], ["Tl", "4g", 0, 0.3215, 0], ["Hg", "4h", 0, 0.155, 0.5], ["U", "2d", 0, 0.5, 0.5], ["Se", "4i", 0.3071, 0, 0.761], ["Se", "8j", 0.2497, 0.3485, 0.6934]], "relaxed_in": "r²SCAN+rVV10", "starting_structure": "a calculated one from the Alexandria database"}, "ground_state": {"method": "r²SCAN+rVV10", "program": "dft", "energy_above_hull_meV_per_atom": 18, "magnetic_order": "antiferromagnetic"}, "notes_on_the_results": {"notes": ["In 10²¹ V/m², Vzz comes out as −18.4 (asymmetry 0.39) at U. That isn't given as a value, since the f shell may be partly filled, and this calculation can't be relied on for which of its orbitals are filled."]}, "run_times": {"this_property": ["r²SCAN+rVV10 single point with electric field gradients (24 atoms, 54 k-points, spin-polarised): 90 s on 16 vCPUs (Intel Xeon)."]}}